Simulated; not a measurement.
{"series": "Competing phases: rutile TiO₂ with 1 Gd for Ti in 16 formula units, made neutral, in the lowest arrangement found, stress-free", "what_changes": "what makes it neutral", "about": "These values are gathered from the members' own records, and the series may have further members that aren't given here. A pair of members is compared in the methods that have both. The methods disagree on it if two put it in opposite orders, each by more than any stated margin, and it's otherwise too close to tell if one is within that margin. Signs are counted likewise. A percentage is null where the mean size is within the margin. Agreement between methods doesn't show that they're right.", "quantities": [{"quantity": "the anatase phase's energy over the rutile one's, in meV per formula unit", "methods_and_checks": ["DFT in VASP at 0 K, in small ordered cells, from structures that the learned potential PET-MAD proposed. Each functional has its own relaxations, but for HSE06, which is on the r²SCAN+rVV10 structures. Of the checks against measurements that bear on such cells, r²SCAN+rVV10 passed none and missed 1, as the members' records say. A doped cell is one arrangement in one shape of cell, either of which can decide the sign of a change. Every method here puts undoped anatase, brookite and α-PbO₂-type TiO₂ below rutile, though all three are measured to lie above it."], "members": [{"member": "1 F for O", "r²SCAN+rVV10": -8.3, "PBEsol": -67.0, "LDA": -37.3, "HSE06": -103.0}, {"member": "1 Ta for Ti", "r²SCAN+rVV10": 10.8, "PBEsol": -50.6, "LDA": -19.6, "HSE06": -85.7}, {"member": "1 interstitial H", "r²SCAN+rVV10": 7.5, "PBEsol": -50.4, "LDA": -20.8, "HSE06": -84.2}], "agreement": {"margin": 1.5, "all methods": {"on_each_member's_sign": {"agree": 1, "disagree": 2}, "on_each_pair's_order": {"agree": 2, "disagree": 0, "too_close_to_tell": 1}}, "PBEsol against r²SCAN+rVV10": {"on_each_member's_sign": {"agree": 1, "disagree": 2}, "on_each_pair's_order": {"agree": 2, "disagree": 0, "too_close_to_tell": 1}, "mean_difference": -59.3, "mean_absolute_difference_as_percent_of_the_mean_size": 669.2, "mean_absolute_difference_in_changes_between_members_as_percent_of_their_mean_size": 18.3}, "LDA against r²SCAN+rVV10": {"on_each_member's_sign": {"agree": 1, "disagree": 2}, "on_each_pair's_order": {"agree": 2, "disagree": 0, "too_close_to_tell": 1}, "mean_difference": -29.2, "mean_absolute_difference_as_percent_of_the_mean_size": 329.7, "mean_absolute_difference_in_changes_between_members_as_percent_of_their_mean_size": 11.0}, "HSE06 against r²SCAN+rVV10": {"on_each_member's_sign": {"agree": 1, "disagree": 2}, "on_each_pair's_order": {"agree": 2, "disagree": 0, "too_close_to_tell": 1}, "mean_difference": -94.3, "mean_absolute_difference_as_percent_of_the_mean_size": 1063.5, "mean_absolute_difference_in_changes_between_members_as_percent_of_their_mean_size": 25.1}}}, {"quantity": "the α-PbO₂-type phase's energy over the rutile one's, in meV per formula unit", "methods_and_checks": ["DFT in VASP at 0 K, in small ordered cells, from structures that the learned potential PET-MAD proposed. Each functional has its own relaxations, but for HSE06, which is on the r²SCAN+rVV10 structures. Of the checks against measurements that bear on such cells, r²SCAN+rVV10 passed none and missed 1, as the members' records say. A doped cell is one arrangement in one shape of cell, either of which can decide the sign of a change. Every method here puts undoped anatase, brookite and α-PbO₂-type TiO₂ below rutile, though all three are measured to lie above it."], "members": [{"member": "1 F for O", "note": "The α-PbO₂-type cell is partly rebuilt, since its framework has 2 bonds that the ideal phase lacks. ", "r²SCAN+rVV10": -46.0, "PBEsol": -36.4, "LDA": -47.0, "HSE06": -23.7}, {"member": "1 Ta for Ti", "note": "The α-PbO₂-type cell ends in another form in the LDA than in r²SCAN+rVV10 and PBEsol, so their values are for different structures, in which some distances differ by about 0.7 Å or more, even at one volume. The α-PbO₂-type cell is partly rebuilt, since in r²SCAN+rVV10 its framework has 2 bonds that the ideal phase lacks. The α-PbO₂-type cell is partly rebuilt, since in PBEsol its framework has 1 bond that the ideal phase lacks. The α-PbO₂-type cell is partly rebuilt, since in the LDA its framework has 3 bonds that the ideal phase lacks. ", "r²SCAN+rVV10": -57.6, "PBEsol": -49.0, "LDA": -61.1, "HSE06": -39.2}], "agreement": {"margin": 1.5, "all methods": {"on_each_member's_sign": {"agree": 2, "disagree": 0}, "on_each_pair's_order": {"agree": 1, "disagree": 0}}, "PBEsol against r²SCAN+rVV10": {"on_each_member's_sign": {"agree": 2, "disagree": 0}, "on_each_pair's_order": {"agree": 1, "disagree": 0}, "mean_difference": 9.1, "mean_absolute_difference_as_percent_of_the_mean_size": 17.6, "mean_absolute_difference_in_changes_between_members_as_percent_of_their_mean_size": 8.6}, "LDA against r²SCAN+rVV10": {"on_each_member's_sign": {"agree": 2, "disagree": 0}, "on_each_pair's_order": {"agree": 1, "disagree": 0}, "mean_difference": -2.25, "mean_absolute_difference_as_percent_of_the_mean_size": 4.3, "mean_absolute_difference_in_changes_between_members_as_percent_of_their_mean_size": 21.6}, "HSE06 against r²SCAN+rVV10": {"on_each_member's_sign": {"agree": 2, "disagree": 0}, "on_each_pair's_order": {"agree": 1, "disagree": 0}, "mean_difference": 20.4, "mean_absolute_difference_as_percent_of_the_mean_size": 39.3, "mean_absolute_difference_in_changes_between_members_as_percent_of_their_mean_size": 33.6}}}]}